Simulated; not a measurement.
{"formula": "Rb3VO(CO3)(O2)2", "space_group": "Cm", "property": "lattice thermal conductivity", "of": {"temperature_K": 300}, "method": {"name": "the phonons' Boltzmann equation with three-phonon, four-phonon and isotope scattering, and wave-like tunnelling between branches, on forces from r²SCAN", "program": "The DFT code, and phono3py 4.13, with our own scripts for the force constants, the four-phonon rates and the isotopes' scattering", "known_error": "In our test of r²SCAN near 300 K on 7 crystals with such strongly damped phonons, it was typically a factor of 1.4 from the measured value, and mostly too low. Our first tests had four-phonon rates from the quartic constants alone. With this record's method, on r²SCAN's or r²SCAN+rVV10's forces from the DFT code, 68 crystals' conductivities near 300 K lay a median of 12% above their measured values, and missed them by a factor of 1.3 on average. Most of those have no molecular ion."}, "notes": ["The crystal is taken as perfectly ordered, and any mixing of its elements on one kind of site, as in a solid solution, would usually lower the conductivity, and greatly if their masses differ widely.", "The conductivity is a mean over directions, for the perfect lattice as it is at 0 K, whether or not that survives to this temperature.", "The force constants were fitted to the forces in 142 randomly displaced supercells, with Born charges found by perturbation theory with r²SCAN.", "The strongest bonds set the cubic forces' share, which says little of a loosely held atom.", "The carriers' medians are weighted by the heat that each mode carries, and that of the free path needn't be the product of the other two. These medians follow whichever modes still carry the heat, so more scattering can raise them.", "Branches are counted from the lowest at each wavevector.", "The phonons' mesh has 630 wavevectors, and a listed mode's share of the heat is that of all its equivalent wavevectors together. The modes nearest Γ also stand for the longer waves that the mesh misses, so their shares, and those of the lowest frequencies, depend on the mesh.", "Tunnelling between branches is in the conductivity, and is left out of the shares of the heat and of the medians.", "An element's sites are numbered in the order in which the structure lists them.", "Wavevectors q are in the reciprocal axes of the conventional cell. After ≡ comes the shortest equivalent one.", "The remaining notes are on the crystal's structure and ground state.", "In a chromate or an alkali metal's vanadate, the gap in r²SCAN can be too wide, as four were by 15 to 23% in our tests."], "caution": "Some of these results are doubtful; see the notes after them.", "structure": {"cell": {"a": 9.122, "b": 9.632, "c": 5.845, "beta": 122.93}, "sites": [["Rb", "2a", 0, 0, 0], ["Rb", "4b", 0.0328, 0.282, 0.5473], ["V", "2a", 0.4025, 0, 0.9114], ["C", "2a", 0.7346, 0, 0.252], ["O", "2a", 0.2982, 0, 0.581], ["O", "2a", 0.6387, 0, 0.3513], ["O", "2a", 0.6465, 0, 0.9827], ["O", "2a", 0.8986, 0, 0.3937], ["O", "4b", 0.2925, 0.1334, -0.0013], ["O", "4b", 0.4251, 0.199, 0.9722]], "relaxed_in": "r²SCAN", "starting_structure": "a calculated one from the Open Quantum Materials Database"}, "values": {"conductivity_W_per_m_K": 0.76, "conductivity_by_axis_W_per_m_K": {"a": 0.62, "b": 0.74, "c": 0.86}, "principal_conductivities_W_per_m_K": [0.62, 0.74, 0.93], "isotopically_pure_conductivity_W_per_m_K": 0.76, "conductivity_in_100_nm_grains_W_per_m_K": 0.66, "conductivity_by_axis_within_one_100_nm_grain_W_per_m_K": {"a": 0.55, "b": 0.63, "c": 0.75}, "frequency_below_which_heat_is_carried_in_100_nm_grains_cm-1": {"50%": 35, "90%": 86}, "percent_of_heat_by_the_lowest_three_branches_in_100_nm_grains": 78, "lattice_thermal_diffusivity_mm2_per_s": 0.42, "isochoric_heat_capacity_MJ_per_m3_K": 1.83, "heat_carriers": {"median_free_path_nm": null, "median_speed_km_per_s": 1.8, "median_lifetime_ps": null, "percent_of_heat_capacity_that_carries_half_the_heat": null}, "frequency_below_which_heat_is_carried_cm-1": {"50%": 33, "90%": 79}, "percent_of_heat_by_frequency_cm-1": {"0 to 20": 22, "20 to 40": 43, "40 to 60": 18, "60 to 80": 6, "80 to 100": 5, "100 to 120": 1, "over 120": 4}, "percent_of_heat_by_branch": {"1": 26, "2": 29, "3": 27, "4": 3, "5": 2, "6": 2, "7 to 39": 12}, "modes_that_carry_the_most_heat": [{"branch": 3, "at": "q = (1/7, 1/5, −1/9)", "equivalent_wavevectors": 4, "frequency_cm-1": 34, "speed_km_per_s": 3.5, "lifetime_ps": null, "percent_of_heat": null}, {"branch": 2, "at": "q = (0, 1/5, 0)", "equivalent_wavevectors": 2, "frequency_cm-1": 15, "speed_km_per_s": 2.1, "lifetime_ps": null, "percent_of_heat": null}, {"branch": 3, "at": "q = (1/7, 1/5, 0)", "equivalent_wavevectors": 4, "frequency_cm-1": 32, "speed_km_per_s": 3.5, "lifetime_ps": null, "percent_of_heat": null}, {"branch": 1, "at": "q = (1/7, 0, −1/9)", "equivalent_wavevectors": 2, "frequency_cm-1": 11, "speed_km_per_s": 1.8, "lifetime_ps": null, "percent_of_heat": null}, {"branch": 3, "at": "q = (0, 1/5, 1/9)", "equivalent_wavevectors": 4, "frequency_cm-1": 39, "speed_km_per_s": 3.6, "lifetime_ps": null, "percent_of_heat": null}, {"branch": 3, "at": "q = (1/7, 0, −1/9)", "equivalent_wavevectors": 2, "frequency_cm-1": 23, "speed_km_per_s": 3.4, "lifetime_ps": null, "percent_of_heat": null}, {"branch": 1, "at": "q = (0, 1/5, 0)", "equivalent_wavevectors": 2, "frequency_cm-1": 11, "speed_km_per_s": 1.6, "lifetime_ps": null, "percent_of_heat": null}, {"branch": 3, "at": "q = (1/7, 0, 0)", "equivalent_wavevectors": 2, "frequency_cm-1": 23, "speed_km_per_s": 3.6, "lifetime_ps": null, "percent_of_heat": null}], "heat_capacity_weighted_anharmonic_linewidth_percent_of_frequency": 4.8, "cubic_forces_at_classical_thermal_displacements_percent_of_harmonic": 16, "four_phonon_percent_of_heat_carrying_phonons_scattering": 14, "tunnelling_percent_of_conductivity": 22}, "ground_state": {"method": "r²SCAN", "program": "dft", "energy_above_hull_meV_per_atom": 51, "magnetic_order": "none"}, "notes_on_the_results": {"notes": ["The isotopes' scattering is by Tamura's formula, with each atom's density of modes from our own sum over 25,641 wavevectors, in place of phono3py's widths.", "The four-phonon rates are our own sum of the golden rule. Beside the quartic constants, their amplitude has the cubic ones in second order, which cancel much of the quartic term where stiff bonds swing.", "Resonances, which the three-phonon rates already count, are subtracted from the four-phonon ones, and a rate that then falls below zero is set to zero.", "The direction of the lowest principal value lies 4° from a.", "In a piezoelectric crystal single modes' lifetimes are sensitive to the dynamical quadrupoles, which are left out. So the listed modes have no lifetimes or shares of the heat, and only the speed is given for the carriers.", "The conductivity would be 14% higher without four-phonon scattering, and unchanged in the relaxation-time approximation.", "Our own correction for the longest sound waves, which phono3py's mesh samples poorly, gives 13% of the conductivity.", "The grains' walls are taken to scatter every phonon. The conductivity in grains includes 0.16 W/(m K) of tunnelling, which was calculated again with the walls' scattering added to the modes' widths. The values by axis within one grain include tunnelling.", "Tunnelling isn't calculated again for the mean values without four-phonon scattering and with one isotope of each element, but is held at 0.16 W/(m K).", "By the fitted force constants, the lowest optical mode at Γ is 58 cm⁻¹, with 71% of its kinetic energy on Rb (70% on Rb2) and 25% on O; and the lowest mode of the waves that double the cell, at the zone-boundary point q = (1, 0, 0) ≡ (0, 1, 0), is 36 cm⁻¹, moving the atoms mostly along a, with 61% of its kinetic energy on Rb (38% on Rb2 and 23% on Rb1), 26% on O and 12% on V. Under 40 cm⁻¹ the fit can be off by tens of cm⁻¹, and can hide a weak instability. A mode can be low because its atoms are heavy, so these shares needn't show which atom is held most loosely.", "At 300 K its phonons are strongly damped. Heat then also shifts their frequencies, which is left out, and can change the value by a third or more.", "A separate calculation of its harmonic spectrum, by frozen waves, found no imaginary mode at its own wavevectors."]}, "run_times": {"this_property": ["Drawing of randomly displaced supercells: 2 s on 4 vCPUs (AMD EPYC).", "r²SCAN single point, 60 runs: from 13 s (39 atoms, 4 k-points) to 24 s (39 atoms, 2×2×2 k-mesh) on 4 vCPUs (AMD EPYC), summing to 18 min.", "r²SCAN single point, 86 runs: from 6 s (65 atoms, 6 k-points) to 21 s (65 atoms, 12 k-points) on 16 vCPUs (AMD EPYC), summing to 15 min.", "r²SCAN DFPT permittivity and Born charges with their ground state (13 atoms, 75 k-points, further k-points of its own for the field's response): 18 s on 16 vCPUs (AMD EPYC).", "phono3py and our own script, phonon Boltzmann transport with three-phonon scattering and randomly sampled four-phonon processes, after a fit of force constants to given forces (13 atoms, 630 three-phonon q-points): 20 min on 16 vCPUs (AMD EPYC).", "Together these used 11 vCPU-hours."]}}